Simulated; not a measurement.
{"step": "Ti(NH2)Br* → Ti(NH2)* + Br*", "face": "TiN(100)", "about": "Part of a network of reactions for the thermal atomic layer deposition of TiN on itself. The slab was cut from the crystal at rev-vdW-DF2's lattice (a = 4.230 Å), and is 6.4 Å thick, with its lowest 50% of atoms held and N and Ti outermost. In rev-vdW-DF2 it had the lowest surface energy of 6 endings with the film's own formula, of 6 low-index faces that aren't polar, each in its smallest cell. In rev-vdW-DF2's tests of this slab with Cl, CO and an adatom, a finer k-mesh than the energies' moved an energy of adsorption by up to 0.03 eV (1.4%), a wider cell (where the site was the same) by 0.010 eV (0.5%), and more held layers by 0.12 eV (6.2%), where the percentages are of those energies' mean size. Its low work function can bring the program's warning of density in the vacuum, but 7.5 Å more vacuum moved the energies of NH₃, NH₂ and Br by under 0.001 eV (0.1% of their binding). Vibrations are taken on a rigid slab, so by the reduced mass the stretch of a bond to one of its N, other than H's, can be a quarter or more too low.", "method": "Plane-wave PAW DFT in our DFT code. rev-vdW-DF2 made the structures and vibrations, from starts that learned potentials proposed, and r²SCAN+rVV10, optB88-vdW and RPBE are single points on those structures. optB88-vdW is close kin to rev-vdW-DF2, so their agreement shows little, and RPBE has no dispersion, so it binds large fragments too weakly. A star marks what is adsorbed. Each fragment is alone in its cell on a clean face, where a film that grows is crowded and rough. Energies are electronic, with no zero-point energy unless they say so. The slab is Ti48N48, with its lowest 48 atoms held, in a cell of 1.07 nm² by 22.5 Å, with a dipole correction. Its k-mesh is 2×2 shifted for structures and 3×3 for energies, which are extrapolated from a Gaussian smearing of 0.2 eV. Each energy had a search for lower electronic states. rev-vdW-DF2's also tested for a magnet, and the other methods have spin only where it found one. Wavenumbers are with the slab held still, so by the reduced mass the stretch of a bond to one of its atoms is too low, by up to about half where that atom is much the lighter. Reactants and products are each at their lowest found, and apart, from runs that aren't among those timed here. Atoms count as bonded within 1.22 times the sum of their covalent radii plus 0.1 Å, and hollows of different stacking aren't told apart.", "search": "The learned potential PET-MAD began 18 scans and 40 guesses with the bonds half made, and refined the lowest, which it also tried at 24 other places. Another learned potential climbed from 32 copies of the lowest tops. DFT tried 2 of the lowest paths, and a lower one may exist. Moves between sites and conformers are taken to be faster than the step. One calculator jumped between all these structures, which is the likely cause of any warning on its trajectory's energy.", "known_errors": ["Against 15 barriers of small molecules on Ru, Rh, Ir and NiAl, derived from measurements (three are those of functionals that match molecular beams, one of them RPBE), the mean absolute error was 0.41 eV (46% of the mean size) in rev-vdW-DF2, 0.50 (55%) in r²SCAN+rVV10, 0.35 (39%) in optB88-vdW and 0.16 (18%) in RPBE. On average rev-vdW-DF2 put the 7 from the gas 0.56 eV (77%) too low, the 5 splittings on the surface 0.29 eV (31%) too low and the 3 recombinations 0.28 eV (22%) too high. In rev-vdW-DF2, 29 differences between them of over 0.2 eV (0.87 on average) were 58% off, and 86% had the right sign. So rev-vdW-DF2 missed our pass mark (0.2 eV and 25%, with differences under 50% off and 85% right in sign). RPBE met it. Trends between faces are barely tested. No measured case had a halogen, a precursor or a large ligand, or was on Mo or a silicide.", "In all 26 whole reactions that were checked against tabulated enthalpies (of metal halides, carbonyls and RuO₄), all four methods put the way from the gaseous precursor to the film too far uphill, by a mean 1.6 to 1.9 eV a molecule (47% to 57% of the mean size). Their spread doesn't show this error, and how it's shared among the steps is unknown.", "A random 162 steps were searched again on PET-MAD alone, about three times as hard and from another seed. In rev-vdW-DF2 its top was over 0.1 eV lower (about 14% of a typical barrier) in 24, and that much higher in 11. Only 10 of the lower ones were converged saddles that lead to the products, and those were at most 0.5 eV lower.", "As a test of the program alone, VASP made r²SCAN+rVV10 single points on the same structures for 1099 steps of smaller fragments without spin. Its barriers differed from our DFT code's by a mean 0.004 eV (0.6% of their mean size), and by at most 0.03."], "outcome": "The top is a saddle that was converged on DFT's forces, with a negative curvature along its mode. DFT relaxations from its two sides gave the structures before and after it. Those could stop at 0.05 eV/Å, so either may be a shelf and no true minimum.", "top_above_the_reactants_eV": {"rev-vdW-DF2": 1.43, "r²SCAN+rVV10": 1.53, "optB88-vdW": 1.41, "RPBE": 1.42, "range": "0.12 eV, 8% of their mean size (0.12 eV without RPBE)"}, "reaction_energy_eV": {"rev-vdW-DF2": 1.54, "r²SCAN+rVV10": 1.43, "optB88-vdW": 1.51, "RPBE": 1.43, "range": "0.11 eV, 7% of their mean size (0.11 eV without RPBE)", "signs": "agree"}, "rates": {"about": "By transition-state theory, at kT/h over the highest in free energy of the top and the two sides, with no tunnelling, diffusion or count of equivalent paths. Where two fragments meet, a constant is per site, and is to be multiplied by both coverages. The adsorbate's atoms vibrate harmonically on a rigid slab, with imaginary modes and those under 50 cm⁻¹ raised to that, which understates the entropy of what is loosely bound.", "°C": [200, 300, 400], "forward": {"rev-vdW-DF2_zero_point_change_to_the_top_eV": -0.02, "rev-vdW-DF2_prefactor_over_the_top_at_300_°C_per_s": "3.4e+12", "log10_rate_constant_per_s": {"rev-vdW-DF2": [-3.0, 0.0, 2.0], "r²SCAN+rVV10": [-3.6, -0.7, 1.3], "optB88-vdW": [-2.6, 0.3, 2.1], "RPBE": [-2.4, 0.2, 2.1], "range": [1.2, 1.0, 0.8], "range_without_RPBE": [1.0, 1.0, 0.8]}}, "backward": {"rev-vdW-DF2_zero_point_change_to_the_top_eV": 0.0, "rev-vdW-DF2_prefactor_over_the_top_at_300_°C_per_s": "1.6e+12", "log10_rate_constant_per_s": {"rev-vdW-DF2": [13.0, 13.1, 13.0], "r²SCAN+rVV10": [11.2, 11.4, 11.5], "optB88-vdW": [13.0, 13.0, 12.9], "RPBE": [12.4, 12.4, 12.3], "range": [1.8, 1.7, 1.5], "range_without_RPBE": [1.8, 1.7, 1.5]}}}, "in_rev-vdW-DF2": {"apart": {"Ti(NH2)Br*": "Ti to 1 N and 4 Ti; Br to 1 Ti; N to 1 Ti", "Ti(NH2)*": "Ti to 1 N and 4 Ti; N to 1 Ti", "Br*": "Br to 1 Ti"}, "along_the_path": {"before": {"eV_against_the_top_on_the_structures_mesh": -1.44, "parting_Ti1–Br2_Å": 2.46, "bonded": "Ti to 1 N and 4 Ti; Br to 1 Ti; N to 1 Ti"}, "top": {"eV_against_the_top_on_the_structures_mesh": 0.0, "parting_Ti1–Br2_Å": 4.29, "bonded": "Ti to 1 N and 4 Ti; Br to 1 Ti; N to 1 Ti"}, "after": {"eV_against_the_top_on_the_structures_mesh": 0.0, "parting_Ti1–Br2_Å": 4.38, "bonded": "Ti to 1 N and 4 Ti; Br to 1 Ti; N to 1 Ti"}}, "at_the_top": {"bonds_to_the_slab_Å": {"Ti1–N(s)": [1.88], "Ti1–Ti(s)": [2.86, 2.9, 2.99, 3.02], "Br2–Ti(s)": [2.63], "N3–Ti(s)": [2.21]}, "own_bonds_Å": {"Ti1–N3": 1.99, "N3–H4": 1.03, "N3–H5": 1.03}, "bader_charge_e": -0.29, "bader_charges_e": {"Ti1": 0.99, "Br2": -0.7, "N3": -1.29, "H4": 0.35, "H5": 0.36}, "work_function_eV": {"clean": 3.17, "with_it": 3.69}, "d_band_centre_of_the_bonded_atoms_when_clean_eV": 0.79, "largest_move_of_a_slab_atom_Å": 0.15, "wavenumbers_cm-1": "8i 49 80 122 132 136 299 331 444 536 568 587 1440 3331 3418", "structure_Å": "Ti1 0.00 0.00 1.88; Br2 -2.41 3.47 2.58; N3 0.48 -1.91 2.18; H4 -0.24 -2.52 2.59; H5 1.38 -2.15 2.59; Ti(s) -0.33 2.19 -0.13; Ti(s) 2.25 0.47 -0.07; Ti(s) -2.04 -0.41 -0.08; Ti(s) 0.55 -2.12 -0.03; N(s) 0.10 0.05 0.00; Ti(s) -2.80 3.76 0.00"}}, "notes": ["In rev-vdW-DF2, optB88-vdW the top lies below the reactants or the products, so the barrier is only the rise to the higher of those."], "run_times": ["a search for a fragment's poses with the learned potential PET-MAD (101 atoms): 303 s on 16 vCPUs (AMD EPYC).", "a search for a step's saddles with the learned potential PET-MAD (101 atoms): 647 s on 16 vCPUs (Intel Xeon).", "rev-vdW-DF2 search for a saddle and its ends in our DFT code, with the learned potential PET-MAD choosing the steps (101 atoms): 595 s on 16 vCPUs (AMD EPYC).", "rev-vdW-DF2 relaxation of a slab in our DFT code (96 atoms): 72 s on 16 vCPUs (Intel Xeon).", "rev-vdW-DF2 single point on a slab in our DFT code, with a search for lower electronic states, 3 runs (96 to 101 atoms): 50 to 348 s each on 16 vCPUs (AMD EPYC, Intel Xeon).", "r²SCAN+rVV10 single point on a slab in our DFT code, with a search for lower electronic states, 2 runs (96 to 101 atoms): 131 to 189 s each on 16 vCPUs (AMD EPYC).", "optB88-vdW single point on a slab in our DFT code, with a search for lower electronic states, 2 runs (96 to 101 atoms): 105 to 159 s each on 16 vCPUs (Intel Xeon).", "RPBE single point on a slab in our DFT code, with a search for lower electronic states, 2 runs (96 to 101 atoms): 44 to 47 s each on 16 vCPUs (AMD EPYC, Intel Xeon).", "searches for saddles and their ends with a learned potential, and not DFT (101 atoms): 23 s on one shared H100.", "rev-vdW-DF2 force constants of an adsorbate by finite differences in our DFT code (101 atoms): 386 s on 16 vCPUs (AMD EPYC)."]}